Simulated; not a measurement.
{"formula": "Ca2AgF6", "space_group": "P-1", "property": "magnetic ordering temperature, exchange couplings and magnons", "method": {"name": "r²SCAN fit to collinear orders' energies, with a classical Monte Carlo", "program": "The DFT code and UppASD 6.0.2", "known_error": "Our tests had too few crystals with such spins to give its error."}, "notes": ["These values belong to the calculated collinear order, which may well not be the real one, and another order would have others.", "The couplings are from the energies of collinear orders, with the relaxed crystal held. 15 runs were made, in cells of up to 72 atoms. The k-meshes have 12 to 24 points.", "The model leaves out anisotropy, which can hold a collinear order against a small gain.", "The Curie–Weiss temperature is much rougher than an ordering temperature, and can have the wrong sign where couplings compete.", "A coupling's neighbours are the number of such pairs that an atom of its first site has, on average.", "With the same couplings, quantum spins S would have mean-field and Curie–Weiss temperatures (S + 1)/S times as large as these classical ones.", "The remaining notes are on the crystal's structure and ground state.", "r²SCAN can choose the wrong magnetic order, or give one to a crystal that really has none."], "caution": "Some of these results are doubtful; see the notes after them.", "values": {"curie_temperature_K": null, "mean_field_temperature_K": null, "curie_weiss_temperature_K": 5.4, "model_keeps_the_order": false, "magnon_bandwidth_meV": null, "mean_spins_with_what_they_induce_μB": {"Ag": 1.0}, "chief_couplings": [{"pair": "Ag–Ag", "distance_Å": 3.9, "neighbours": 2, "J_meV": 0.94}, {"pair": "Ag–Ag", "distance_Å": 5.45, "neighbours": 2, "J_meV": 0.03}, {"pair": "Ag–Ag", "distance_Å": 6.44, "neighbours": 2, "J_meV": 0.01}, {"pair": "Ag–Ag", "distance_Å": 6.46, "neighbours": 2, "J_meV": -0.05}, {"pair": "Ag–Ag", "distance_Å": 6.53, "neighbours": 2, "J_meV": -0.22}, {"pair": "Ag–Ag", "distance_Å": 6.82, "neighbours": 2, "J_meV": -0.02}]}, "structure": {"cell": {"a": 3.901, "b": 5.453, "c": 6.442, "alpha": 108.82, "beta": 106.23, "gamma": 94.37}, "sites": [["Ag", "1a", 0, 0, 0], ["Ca", "2i", 0.3256, 0.3341, 0.6652], ["F", "2i", 0.1615, 0.4628, 0.3456], ["F", "2i", 0.1889, 0.9513, 0.3291], ["F", "2i", 0.4539, 0.2563, 0.0134]], "relaxed_in": "r²SCAN", "starting_structure": "a calculated one from the Alexandria database"}, "ground_state": {"method": "r²SCAN", "program": "dft", "energy_above_hull_meV_per_atom": 39, "magnetic_order": "ferromagnetic"}, "notes_on_the_results": {"notes": ["They are fitted to E = −Σ J e·e over pairs of unit vectors, so a positive J favours parallel spins. There are 7 couplings, out to 6.9 Å, which take in those of longer bonds. Of the couplings, 1 is too small to tell from none, and taken as none. The fit misses the energies by 0.01 meV per spin, where those energies span 2.4 meV per spin. Divalent silver is like divalent copper, for which KCuF₃ came out over four times too warm, and it has hardly been tested here. One of the orders lies 0.46 meV per spin below the calculated order.", "All of one atom's couplings add up to: Ag +1.40 meV.", "Cooled in UppASD, the model ends in another collinear order, 0.46 meV per spin below this order. That gain is 39.5% of the cooled state's energy. In that state the Ag–Ag pairs at 6.53 Å that are parallel in this order have a mean cosine of −1.00, and the Ag–Ag pairs at 6.82 Å that are parallel in this order have a mean cosine of −1.00.", "In a classical Monte Carlo (UppASD) the cooled state orders at 3.6 K, against 8.9 K in mean field. Since that state isn't the collinear order that was calculated, neither of its temperatures is given as a value. In one direction its order has next to no stiffness, since its layers or chains are hardly coupled or since couplings cancel, and a lone layer or chain of such spins never quite orders. So the Monte Carlo's figure is only an estimate: the temperature at which the order spreads across the finite sample that was simulated, or across one of its layers. Whether and where the real crystal orders would depend on its anisotropy and on quantum fluctuations, which are left out.", "The remaining notes are on the crystal's structure and ground state.", "The crystal's relaxation began in space group Immm with 9 atoms in the primitive cell, and didn't keep that symmetry.", "Without a U, the gap in r²SCAN of a compound with moments on an open d shell can be several times too narrow."]}, "run_times": {"this_property": ["r²SCAN single point, 15 runs (spin-polarised): from 15 s (36 atoms, 24 k-points) to 84 s (72 atoms, 12 k-points) on 16 vCPUs, summing to 7.5 min.", "UppASD, classical Heisenberg Monte Carlo temperature scan with the model's ground state (4 spins and 24 couplings per cell, supercells of some thousands of spins): 26 s on 16 vCPUs (Intel Xeon).", "Together these used 2.1 vCPU-hours."]}}